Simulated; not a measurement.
{"subject": "ZnO with Ca on 6.25% of the Zn sites (2.6×10²¹ cm⁻³)", "series": ["Dopants on 6.25% of the Zn sites of ZnO (2.6×10²¹ cm⁻³)", "Ca on Zn in ZnO"], "host": {"name": "ZnO", "space_group": "P6_3mc", "conventional_vectors_ang": {"a": [3.235, 0.0, 0.0], "b": [-1.618, 2.802, 0.0], "c": [0.0, 0.0, 5.212]}, "about": "Its lattice was relaxed beforehand in our DFT code, with r²SCAN.", "conduction_edge_at": "Γ", "valence_edge_at": "Γ"}, "cell": {"about": "One neutral dopant in a periodic cell with the undoped lattice, so the dopants form an ordered array, all of them substitutional, with no pairs, clusters or compensating defects. It doesn't show whether so much can be dissolved, or how much of it would be active in a real sample. In particular, one neutral dopant can't form a negative DX centre by taking another's electron.", "formula": "Zn15O16Ca", "nearest_dopants_apart_ang": 6.5, "vectors_ang": [[6.471, 0.0, 0.0], [3.235, 5.604, 0.0], [0.0, 0.0, 10.423]]}, "structure": {"method": "r²SCAN in VASP 6.6.1 (our patched build), on a k-mesh of 4×4×4, shifted off Γ, with our own optimiser. PBEsol first relaxed 6 starts with no symmetry in a cell of 72 atoms: the dopant on its site, with its neighbours moved out or in, with a bond broken in either of two ways, and shaken. r²SCAN then relaxed the lowest few there, each with the symmetry that it nearly had, and the best once more with no symmetry and a bond stretched. The lowest, and up to three others that might be lower at this concentration, were then relaxed in this cell. A form with less symmetry is taken only if it's lower by about 0.03 eV. In r²SCAN, a dopant whose valence differs from the replaced atom's began with a moment, and unless one is given lost it, or was lower without it. A hybrid's own relaxation, which wasn't run, might trap a carrier that this leaves free.", "site": "Zn site, beside 4 O", "point_group": "3m", "keeps_the_site's_symmetry": true, "dopant's_move_ang": 0.06, "bonds_ang": ["O 2.147", "O 2.147", "O 2.147", "O 2.196"], "the_replaced_atom's_bonds_ang": ["O 1.971", "O 1.971", "O 1.971", "O 1.978"], "atoms_near_the_dopant_ang": ["Ca 0.000 0.000 0.000", "O -1.732 -1.000 -0.780", "O 0.000 2.000 -0.780", "O 1.732 -1.000 -0.780", "O 0.000 0.000 2.196"]}, "lattice_strain": {"method": "r²SCAN in VASP 6.6.1 (our patched build): the doped cell's stress, less the undoped cell's and corrected for the plane waves' cutoff and the forces left on its atoms, over the host's stiffness. This is the strain that would free the cell, to first order, averaged over the dopant's orientations. It includes the free carriers' own effect. The bands below are at the undoped lattice, and the gap's further change is the undoped host's under this strain, in r²SCAN.", "known_error": "Against measured lattices, for 17 dopants in Si, Ge, diamond, GaAs, GaSb and two oxides, the median error in the strain over the dopants' density was 0.25 Å³, or 9%, with every sign right, which passed our check. In those oxides, Nb's in SrTiO₃ was 1% too large, and Sn's in In₂O₃ 37% too small. It has no layered host.", "mean_linear_strain_percent": 0.809, "by_axis_percent": {"across c": 0.849, "along c": 0.727}, "linear_strain_over_the_dopants'_density_ang3": 3.06, "gap's_further_change_eV": -0.035}, "bands": {"method": "Each method is a self-consistent run in VASP 6.6.1 (our patched build) on the structure above, with a Gaussian smearing of 0.08 eV and no spin–orbit coupling. Our own script unfolds its orbitals by projecting them on the host's Bloch states. A doped cell's band edge is where most of the weight of the host's edge state has gone, so the dopant's own states may lie in the gap beyond it. Where the dopant splits degenerate states, an edge or valley is the mean of those that fold onto one k-point of the cell. Changes are from the same cell with no dopant, and an edge's own shift is against the mean potential at the cores of the host's atoms beyond the dopant's neighbours. A share on an atom is that of the weight within all the atoms' spheres. Carriers count as free where over half of their orbital (or 35%, if that gives a whole number of them) lies on the host's few states nearest the edge, or nearly all on its nearest dozen, and the edge itself holds some. Two filled orbitals that share one such state evenly count as one. The plane waves reach 430 eV, with the PAW files Ca_sv, O_GW and Zn_GW. The array folds host states near the conduction edge onto each other, and the dopant's self-consistent potential mixes them. The scattering potential is the root-mean-square matrix element between those that first become nearly level, about 1.05 eV from the edge and 0.60 Å⁻¹ apart, times the cell's volume. Where a second band is nearly level at the same wavevector, the mean includes the element with it too, which may be zero by symmetry. In the Born approximation the rate of scattering between them goes as its square. It isn't a mobility, and says nothing of scattering between other states. It's left out where the dopant mixes them strongly with further levels.", "known_error": "For 11 isovalent dopants in tetrahedral hosts and In₂O₃, HSE06's change of gap, with the lattice free, always had the measured sign, and a median error of 0.02 eV, or 18% (15 to 34% in the meta-GGAs). It missed our check on the differences between one host's dopants. In our tests on F in ZnO and Al in Si, a cutoff of 620 eV with finer grids moved the meta-GGAs' change of gap, Fermi level and mass by at most 1%. For Al in 54 atoms of Si, a finer k-mesh moved HSE06's by 3%, 1% and under 1%. The array's shape matters. For 147 dopants in two shapes of cell, scaled to one concentration, r²SCAN's change of gap differed by a median of 0.012 eV (28% of it), and for one in ten by over 0.04 eV, or more than its own size.", "HSE06, a screened hybrid": {"k_mesh": "3×3×3, through Γ", "spin": "It was run without spin.", "outcome": "It gives no free carriers.", "undoped_gap_eV": 2.514, "gap_change_eV": 0.165, "conduction_edge": {"shift_eV": 0.149, "weight_kept_percent": 93, "on_the_dopant_percent": 1.1}, "valence_edge": {"shift_eV": -0.016, "weight_kept_percent": 90, "on_the_dopant_percent": 0.4}, "gap_between_the_cell's_filled_and_empty_bands_at_the_k_points_run_eV": 2.679, "conduction_band_at_the_level_that_one_electron_for_each_dopant_would_reach": {"slope_over_the_undoped_band's": 1.01, "with_only_the_seven_nearest_put_down_to_the_array": 1.0, "with_the_array's_own_slowing": 0.98, "weight_kept_percent": 93, "on_the_dopant_percent": 0.8, "mostly_in_its_shell": "s", "on_the_replaced_atom_when_undoped_percent": 2.7}, "scattering_potential_for_electrons_eV_ang3": 42.0}, "r²SCAN, a meta-GGA": {"k_mesh": "6×6×6, shifted off Γ", "spin": "It was run without spin.", "outcome": "It gives no free carriers.", "undoped_gap_eV": 1.232, "gap_change_eV": 0.169, "conduction_edge": {"shift_eV": 0.161, "weight_kept_percent": 92, "on_the_dopant_percent": 1.1}, "valence_edge": {"shift_eV": -0.008, "weight_kept_percent": 90, "on_the_dopant_percent": 0.4}, "gap_between_the_cell's_filled_and_empty_bands_at_the_k_points_run_eV": 1.402, "conduction_band_at_the_level_that_one_electron_for_each_dopant_would_reach": {"slope_over_the_undoped_band's": 1.01, "with_only_the_seven_nearest_put_down_to_the_array": 1.01, "with_the_array's_own_slowing": 0.99, "weight_kept_percent": 93, "on_the_dopant_percent": 0.8, "mostly_in_its_shell": "s", "on_the_replaced_atom_when_undoped_percent": 2.6}, "scattering_potential_for_electrons_eV_ang3": 38.0}, "TASK, a meta-GGA made for band gaps": {"k_mesh": "6×6×6, shifted off Γ", "spin": "It was run without spin.", "outcome": "It gives no free carriers.", "undoped_gap_eV": 2.068, "gap_change_eV": 0.177, "conduction_edge": {"shift_eV": 0.176, "weight_kept_percent": 92, "on_the_dopant_percent": 0.8}, "valence_edge": {"shift_eV": -0.001, "weight_kept_percent": 89, "on_the_dopant_percent": 0.4}, "gap_between_the_cell's_filled_and_empty_bands_at_the_k_points_run_eV": 2.244, "conduction_band_at_the_level_that_one_electron_for_each_dopant_would_reach": {"slope_over_the_undoped_band's": 1.01, "with_only_the_seven_nearest_put_down_to_the_array": 1.0, "with_the_array's_own_slowing": 0.98, "weight_kept_percent": 93, "on_the_dopant_percent": 0.6, "mostly_in_its_shell": "s", "on_the_replaced_atom_when_undoped_percent": 2.7}, "scattering_potential_for_electrons_eV_ang3": 50.0}, "LAK, a meta-GGA made for gaps and bonding": {"k_mesh": "6×6×6, shifted off Γ", "spin": "It was run without spin.", "outcome": "It gives no free carriers.", "undoped_gap_eV": 1.464, "gap_change_eV": 0.164, "conduction_edge": {"shift_eV": 0.155, "weight_kept_percent": 93, "on_the_dopant_percent": 1.1}, "valence_edge": {"shift_eV": -0.008, "weight_kept_percent": 89, "on_the_dopant_percent": 0.4}, "gap_between_the_cell's_filled_and_empty_bands_at_the_k_points_run_eV": 1.628, "conduction_band_at_the_level_that_one_electron_for_each_dopant_would_reach": {"slope_over_the_undoped_band's": 1.01, "with_only_the_seven_nearest_put_down_to_the_array": 1.0, "with_the_array's_own_slowing": 0.98, "weight_kept_percent": 93, "on_the_dopant_percent": 0.8, "mostly_in_its_shell": "s", "on_the_replaced_atom_when_undoped_percent": 2.7}, "scattering_potential_for_electrons_eV_ang3": 39.0}, "agreement": "The methods agree on the number of free carriers. At the undoped lattice the gap widens in HSE06, r²SCAN, TASK and LAK."}, "run_times": ["PBEsol relaxation of a doped cell in VASP, 6 runs (72 atoms): 396 to 1,478 s each on 8 vCPUs (AMD EPYC).", "r²SCAN relaxation of a doped cell in VASP, 2 runs (72 atoms): 1,373 to 2,164 s each on 32 vCPUs (AMD EPYC).", "r²SCAN relaxation of a doped cell in VASP (32 atoms): 801 s on 16 vCPUs (AMD EPYC).", "r²SCAN stress of the doped cell in VASP (32 atoms): 1,101 s on 16 vCPUs (AMD EPYC).", "r²SCAN stress of the undoped cell in VASP (32 atoms): 1,227 s on 16 vCPUs (AMD EPYC).", "r²SCAN bands of the doped cell in VASP (32 atoms): 641 s on 16 vCPUs (Intel Xeon).", "r²SCAN bands of the undoped cell in VASP (32 atoms): 494 s on 16 vCPUs (AMD EPYC).", "TASK bands of the doped cell in VASP (32 atoms): 1,046 s on 16 vCPUs (Intel Xeon).", "TASK bands of the undoped cell in VASP (32 atoms): 482 s on 16 vCPUs (AMD EPYC).", "LAK bands of the doped cell in VASP (32 atoms): 694 s on 16 vCPUs (AMD EPYC).", "LAK bands of the undoped cell in VASP (32 atoms): 256 s on 16 vCPUs (AMD EPYC).", "HSE06 bands of the doped cell in VASP (32 atoms): 1,986 s on 32 vCPUs (AMD EPYC).", "HSE06 bands of the undoped cell in VASP (32 atoms): 2,194 s on 32 vCPUs (Intel Xeon)."]}